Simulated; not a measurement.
{"formula": "C15H11NO2S", "space_group": "P-1", "property": "electric field gradients and quadrupole couplings", "method": {"name": "r²SCAN+rVV10", "program": "dft", "known_error": "In our tests on 74 crystals, 83 quadrupole couplings of various elements lay typically 10% from the measured ones, and within 25% four times in five, though small ones can be far off."}, "notes": ["The gradients are for atoms at rest. Vzz is the tensor's principal value of largest size. A coupling is the size of eQVzz/h, for the isotope's tabulated quadrupole moment Q (Stone, IAEA, INDC(NDS)-0833, 2021). A site's number counts its element's sites in the structure's order.", "Our tests had no ²H, and no ¹⁴N in a molecule. Where water or a CH₃, NH₃ or NH₄ group turns, a measured coupling is an average, and can be far smaller.", "The remaining notes are on the crystal's structure and ground state.", "In a crystal of molecules, the gap in r²SCAN+rVV10 was typically 35 to 45% narrower than by G₀W₀ in our tests."], "structure": {"cell": {"a": 6.931, "b": 8.091, "c": 11.463, "alpha": 103.42, "beta": 100.42, "gamma": 99.89}, "sites": [["C", "2i", 0.0584, 0.2834, 0.4919], ["C", "2i", 0.0773, 0.0847, 0.2631], ["C", "2i", 0.0911, 0.9528, 0.6897], ["C", "2i", 0.1035, 0.8544, 0.5749], ["C", "2i", 0.1402, 0.5975, 0.8412], ["C", "2i", 0.1427, 0.4389, 0.8695], ["C", "2i", 0.2266, 0.3241, 0.4456], ["C", "2i", 0.2359, 0.2251, 0.3304], ["C", "2i", 0.2271, 0.7559, 0.9299], ["C", "2i", 0.2348, 0.4462, 0.9887], ["C", "2i", 0.2643, 0.3032, 0.0452], ["C", "2i", 0.2836, 0.8971, 0.5236], ["C", "2i", 0.3186, 0.762, 0.0502], ["C", "2i", 0.3205, 0.6045, 0.0773], ["C", "2i", 0.4058, 0.5686, 0.1946], ["H", "2i", 0.0527, 0.361, 0.5817], ["H", "2i", 0.0834, 0.0088, 0.1731], ["H", "2i", 0.0706, 0.5995, 0.7489], ["H", "2i", 0.076, 0.3151, 0.8012], ["H", "2i", 0.2161, 0.06, 0.7429], ["H", "2i", 0.223, 0.8766, 0.9056], ["H", "2i", 0.2453, 0.9529, 0.4465], ["H", "2i", 0.3499, 0.4315, 0.4996], ["H", "2i", 0.3379, 0.7808, 0.4877], ["H", "2i", 0.4053, 0.993, 0.5926], ["H", "2i", 0.3855, 0.8859, 0.1186], ["O", "2i", 0.2126, 0.1477, 0.9995], ["O", "2i", 0.4897, 0.67, 0.2932], ["N", "2i", 0.3689, 0.3846, 0.1687], ["S", "2i", 0.4515, 0.2745, 0.2709]], "relaxed_in": "r²SCAN+rVV10", "starting_structure": "a measured one from the Crystallography Open Database"}, "values": {"sites": {"C1": {"Vzz_1e21_V_per_m2": 2.65, "asymmetry": 0.21}, "C2": {"Vzz_1e21_V_per_m2": 3.29, "asymmetry": 0.15}, "C3": {"Vzz_1e21_V_per_m2": 2.7, "asymmetry": 0.14}, "C4": {"Vzz_1e21_V_per_m2": 3.6, "asymmetry": 0.16}, "C5": {"Vzz_1e21_V_per_m2": 3.28, "asymmetry": 0.07}, "C6": {"Vzz_1e21_V_per_m2": 3.23, "asymmetry": 0.07}, "C7": {"Vzz_1e21_V_per_m2": 3.36, "asymmetry": 0.13}, "C8": {"Vzz_1e21_V_per_m2": -2.39, "asymmetry": 0.22}, "C9": {"Vzz_1e21_V_per_m2": 3.77, "asymmetry": 0.2}, "C10": {"Vzz_1e21_V_per_m2": 2.31, "asymmetry": 0.62}, "C11": {"Vzz_1e21_V_per_m2": 3.48, "asymmetry": 0.74}, "C12": {"Vzz_1e21_V_per_m2": 0.79, "asymmetry": 0.43}, "C13": {"Vzz_1e21_V_per_m2": 3.41, "asymmetry": 0.1}, "C14": {"Vzz_1e21_V_per_m2": 2.41, "asymmetry": 0.63}, "C15": {"Vzz_1e21_V_per_m2": 3.44, "asymmetry": 0.78}, "H1": {"Vzz_1e21_V_per_m2": 2.92, "asymmetry": 0.06, "isotope": "2H", "quadrupole_coupling_size_MHz": 0.202, "highest_NQR_line_MHz": 0.154}, "H2": {"Vzz_1e21_V_per_m2": 2.81, "asymmetry": 0.05, "isotope": "2H", "quadrupole_coupling_size_MHz": 0.194, "highest_NQR_line_MHz": 0.148}, "H3": {"Vzz_1e21_V_per_m2": 2.83, "asymmetry": 0.06, "isotope": "2H", "quadrupole_coupling_size_MHz": 0.196, "highest_NQR_line_MHz": 0.15}, "H4": {"Vzz_1e21_V_per_m2": 2.84, "asymmetry": 0.05, "isotope": "2H", "quadrupole_coupling_size_MHz": 0.196, "highest_NQR_line_MHz": 0.15}, "H5": {"Vzz_1e21_V_per_m2": 2.84, "asymmetry": 0.06, "isotope": "2H", "quadrupole_coupling_size_MHz": 0.196, "highest_NQR_line_MHz": 0.15}, "H6": {"Vzz_1e21_V_per_m2": 2.84, "asymmetry": 0.04, "isotope": "2H", "quadrupole_coupling_size_MHz": 0.197, "highest_NQR_line_MHz": 0.15}, "H7": {"Vzz_1e21_V_per_m2": 2.76, "asymmetry": 0.03, "isotope": "2H", "quadrupole_coupling_size_MHz": 0.191, "highest_NQR_line_MHz": 0.145}, "H8": {"Vzz_1e21_V_per_m2": 2.87, "asymmetry": 0.06, "isotope": "2H", "quadrupole_coupling_size_MHz": 0.198, "highest_NQR_line_MHz": 0.152}, "H9": {"Vzz_1e21_V_per_m2": 2.76, "asymmetry": 0.03, "isotope": "2H", "quadrupole_coupling_size_MHz": 0.191, "highest_NQR_line_MHz": 0.145}, "H10": {"Vzz_1e21_V_per_m2": 2.78, "asymmetry": 0.05, "isotope": "2H", "quadrupole_coupling_size_MHz": 0.192, "highest_NQR_line_MHz": 0.146}, "H11": {"Vzz_1e21_V_per_m2": 2.8, "asymmetry": 0.03, "isotope": "2H", "quadrupole_coupling_size_MHz": 0.194, "highest_NQR_line_MHz": 0.147}, "O1": {"Vzz_1e21_V_per_m2": -15.6, "asymmetry": 0.1, "isotope": "17O", "quadrupole_coupling_size_MHz": 9.66, "highest_NQR_line_MHz": 2.89}, "O2": {"Vzz_1e21_V_per_m2": -15.9, "asymmetry": 0.16, "isotope": "17O", "quadrupole_coupling_size_MHz": 9.81, "highest_NQR_line_MHz": 2.93}, "N": {"Vzz_1e21_V_per_m2": -7.86, "asymmetry": 0.44, "Vzz_axis": "at 89° to its shortest bond (to C)", "isotope": "14N", "quadrupole_coupling_size_MHz": 3.89, "highest_NQR_line_MHz": 3.34}, "S": {"Vzz_1e21_V_per_m2": -34.2, "asymmetry": 0.79, "isotope": "33S", "quadrupole_coupling_size_MHz": 57.4, "highest_NQR_line_MHz": 31.6}}}, "ground_state": {"method": "r²SCAN+rVV10", "program": "dft", "energy_above_hull_meV_per_atom": 209, "magnetic_order": "none"}, "notes_on_the_results": {"notes": ["By Löwdin's projections, N's p orbital along the axis of Vzz holds 1.59 electrons, and the two across it 1.20 each on average. These counts move charge from anions to cations, so they compare only between sites with like neighbours, and to about 0.03 electron. In our tests such counts followed large changes of a gradient, but not always those of about 10%.", "The remaining notes are on the crystal's structure and ground state.", "Its volume ends 7% smaller than in the measured structure from which it began. The calculation leaves out thermal and zero-point expansion."]}, "run_times": {"this_property": ["r²SCAN+rVV10 single point with electric field gradients (60 atoms, 72 k-points): 24 s on 16 vCPUs (AMD EPYC).", "r²SCAN+rVV10 single point (60 atoms, 72 k-points): 1.7 min on 16 vCPUs (Intel Xeon).", "Together these used 33 vCPU-minutes."]}}